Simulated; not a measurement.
{"formula": "LaPdP", "space_group": "P6_3/mmc", "property": "Seebeck coefficient against doping and temperature", "of": {"carriers": "electrons"}, "method": {"name": "Boltzmann equation at a constant relaxation time, on r²SCAN's bands with spin–orbit coupling", "program": "The DFT code and BoltzTraP2 26.3.1", "known_error": "In our tests on six undoped semimetals at 300 K, it had the wrong sign in four, and missed the measured coefficients by 9 to 177 μV/K. In later tests with the DFT code on ScAs and WSi₂, whose bands overlap by over 1 eV, it had the right signs, and missed their small coefficients by up to 7 μV/K. Our only test on a doped crystal whose bands overlap by over 0.1 eV in r²SCAN was Cu₃SbSe₄, which is really a semiconductor, and there it missed measured coefficients by up to 340 μV/K. Our checks add no k-points between the lines that a note describes, so a value can occasionally be off by several times what they show, above all where many bands cross near an edge, as in a supercell."}, "notes": ["Each mass is that of one parabolic band with as many electrons and the same conductivity or Seebeck coefficient. Those are of the electrons alone, and count the undoped crystal's own among them.", "The values without an axis are for grains of all orientations side by side.", "While one sign of carrier conducts, the coefficient depends on how the relaxation time changes with energy, and not on its length. The second set of values has scattering in proportion to the density of states, which in doped crystals missed measurements by more, nearly always falling short, and sometimes had the wrong sign. Among undoped semimetals it had the measured sign in CoSi, NbP, NbAs, TaAs and ScAs, but on r²SCAN's bands not in Fe₂VAl.", "Doping only moves the Fermi level in the static crystal's bands, which is crude at 10²¹ per cm³. Phonon drag and polarons are left out, and whether the crystal can be so doped or so heated isn't calculated."], "caution": "Some of these results are doubtful; see the notes after them.", "structure": {"cell": {"a": 4.277, "c": 8.005}, "sites": [["La", "2a", 0, 0, 0], ["Pd", "2c", "1/3", "2/3", 0.25], ["P", "2d", "1/3", "2/3", 0.75]], "relaxed_in": "r²SCAN", "starting_structure": "a calculated one from the Materials Project"}, "values": {"net_doping_per_cm3": [1e+18, 1e+19, 1e+20, 1e+21], "seebeck_coefficient_microvolt_per_K": {"300 K": [-4, -4, -5, -9], "600 K": [-6, -7, -8, -21], "900 K": [-6, -7, -9, -28]}, "seebeck_coefficient_with_scattering_by_density_of_states_microvolt_per_K": {"300 K": [25, 25, 26, 40], "600 K": [50, 50, 51, 63], "900 K": [60, 61, 62, 74]}, "seebeck_coefficient_by_axis_microvolt_per_K": {"a": {"300 K": [-4, -4, -4, -7], "600 K": [-3, -3, -4, -12], "900 K": [3, 2, 1, -12]}, "c": {"300 K": [-7, -7, -8, -28], "600 K": [-37, -37, -41, -84], "900 K": [-82, -82, -87, -125]}}, "conductivity_over_relaxation_time_1e18_per_ohm_m_s": {"300 K": [64, 64, 64, 69], "600 K": [65, 65, 65, 70], "900 K": [68, 68, 68, 72]}, "conductivity_over_relaxation_time_by_axis_1e18_per_ohm_m_s": {"a": {"300 K": [86, 86, 86, 93], "600 K": [87, 87, 88, 92], "900 K": [91, 91, 91, 93]}, "c": {"300 K": [19, 19, 19, 22], "600 K": [20, 20, 20, 26], "900 K": [22, 22, 23, 31]}}, "undoped_seebeck_coefficient_microvolt_per_K": {"300 K": -4, "600 K": -6, "900 K": -6}, "undoped_seebeck_coefficient_with_scattering_by_density_of_states_microvolt_per_K": {"300 K": 25, "600 K": 50, "900 K": 60}, "undoped_seebeck_coefficient_by_axis_microvolt_per_K": {"a": {"300 K": -4, "600 K": -3, "900 K": 3}, "c": {"300 K": -7, "600 K": -37, "900 K": -82}}, "undoped_conductivity_over_relaxation_time_1e18_per_ohm_m_s": {"300 K": 63, "600 K": 65, "900 K": 68}, "undoped_conductivity_over_relaxation_time_by_axis_1e18_per_ohm_m_s": {"a": {"300 K": 86, "600 K": 87, "900 K": 91}, "c": {"300 K": 19, "600 K": 20, "900 K": 22}}, "undoped_carriers_of_each_sign_per_cm3": {"300 K": 5e+20, "600 K": 5.6e+20, "900 K": 6.7e+20}, "fermi_level_above_the_conduction_band_bottom_eV": {"300 K": [0.18, 0.19, 0.2, 0.29], "600 K": [0.17, 0.17, 0.18, 0.26], "900 K": [0.14, 0.14, 0.15, 0.23]}, "conductivity_mass_in_electron_masses": {"300 K": [0.62, 0.62, 0.65, 0.88], "600 K": [0.73, 0.74, 0.76, 0.98], "900 K": [0.91, 0.91, 0.93, 1.1]}, "seebeck_mass_in_electron_masses": {"300 K": [1.1, 1.1, 1.2, 1.5], "600 K": [1.3, 1.3, 1.4, 1.8], "900 K": [1.7, 1.7, 1.7, 2.1]}, "highest_power_factor_over_relaxation_time_1e10_W_per_m_K2_s": {"300 K": 0.59, "600 K": 3.1, "900 K": 5.6}, "doping_at_that_power_factor_per_cm3": {"300 K": 1e+21, "600 K": 1e+21, "900 K": 1e+21}, "seebeck_coefficient_at_that_power_factor_microvolt_per_K": {"300 K": -9, "600 K": -21, "900 K": -28}, "overlap_of_these_bands_eV": 0.61}, "ground_state": {"method": "r²SCAN", "program": "dft", "energy_above_hull_meV_per_atom": 0, "magnetic_order": "none"}, "notes_on_the_results": {"notes": ["The undoped crystal's own electrons and holes change the coefficient by 10 μV/K or more up to 10²¹ per cm³ at 300 K, up to 10²¹ at 600 K and up to 10²¹ at 900 K, and the second set's often at heavier doping and lower temperature too. Those values hang on the overlap, and on giving electrons and holes the same relaxation time. r²SCAN can close a real gap. HSE06 gives these bands no gap.", "The bands have an overlap of 0.61 eV, against an overlap of 0.64 eV without spin–orbit coupling. A narrow gap or an overlap can change much with the method, and these results with it. r²SCAN puts empty f bands too low and filled ones too high, so these results would be unreliable if the narrow f bands of La lay near a band edge, which this calculation doesn't tell.", "Within 0.3 eV of their bottom, the conduction bands have minima at M (3 valleys). Valleys with a barrier of under 15 meV between them count as one. Where two bands cross, the interpolation can make the crossing look like a valley.", "The sums count the calculated bands' states within 1.2 eV of the band edges, with BoltzTraP2's limit on the Fermi function's argument (fd._FD_XMAX) set to 60. For the second set, our script finds the mean squared velocity at each energy in bins of 0.005 meV, on up to eight randomly shifted k-meshes.", "BoltzTraP2 interpolated the bands from 3,714 k-points that symmetry leaves distinct, and misses further points near the edges by about 1 meV. The crystal's lattice planes lie up to 8.0 Å apart, so each k-point near a band edge was put on a line of 20 across the zone, at right angles to those planes. As a check, the sums were repeated with lines of half as many, and with a Fourier series that is smoother from one line to the next, and on a coarser mesh of the interpolated bands, each time with other random shifts. That changes the given tables of Seebeck coefficients and conductivities by 5% or less, with a coefficient's size taken as at least 86 μV/K and at most 500.", "If the real crystal has a gap, even HSE06 may leave it too narrow or closed, since the structure was relaxed without one, which can move the bonds that set it.", "The undoped values hang on the overlap, and the coefficient above all on the assumption that electrons and holes have the same relaxation time. At 300, 600 and 900 K the two sets disagree even in its sign, so the bands alone don't settle it.", "The highest power factor is sought among the dopings of 10¹⁷ to 10²¹ per cm³ that give the coefficient the carriers' own sign, and leave the Fermi level within 0.5 eV of the overlap. At 300, 600 and 900 K it is still rising at one of those limits. At 300, 600 and 900 K its coefficient is under 100 μV/K in size, so the carriers' own conduction of heat would leave a poor thermoelectric."]}, "run_times": {"this_property": ["r²SCAN+SOC single point with band energies, 4 runs (6 atoms, 500 k-points): from 9 s (bands at 36 k-points) to 24 s (bands at 250 k-points) on 16 vCPUs (AMD EPYC), summing to 74 s.", "r²SCAN+SOC single point with band energies, 13 runs (6 atoms, 500 k-points): from 2.1 min to 4.0 min (both of those: bands at 232 k-points) on 4 vCPUs (Intel Xeon), summing to 34 min.", "BoltzTraP2, band interpolation and Boltzmann transport, 3 runs (6 atoms, 8 bands): from 3.4 min (3,149 irreducible k-points) to 6.3 min (3,714 irreducible k-points) on 16 vCPUs, summing to 14 min.", "BoltzTraP2, band interpolation and Boltzmann transport (6 atoms, 8 bands, 3,714 irreducible k-points): 2.8 min on 4 vCPUs (AMD EPYC).", "BoltzTraP2, band interpolation and search for valleys (6 atoms, 8 bands, 705 irreducible k-points): 35 s on 4 vCPUs (AMD EPYC).", "Together these used 6.7 vCPU-hours."]}}